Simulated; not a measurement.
{"formula": "SrPdSi", "space_group": "P2_13", "property": "electric field gradients and quadrupole couplings", "method": {"name": "r²SCAN", "program": "dft", "known_error": "In our tests on 74 crystals, 83 quadrupole couplings of various elements lay typically 10% from the measured ones, and within 25% four times in five, though small ones can be far off."}, "notes": ["The gradients are for atoms at rest. Vzz is the tensor's principal value of largest size. A coupling is the size of eQVzz/h, for the isotope's tabulated quadrupole moment Q (Stone, IAEA, INDC(NDS)-0833, 2021)."], "caution": "Some of these results are doubtful; see the notes after them.", "structure": {"cell": {"a": 6.527}, "sites": [["Sr", "4a", 0.1195, 0.1195, 0.1195], ["Pd", "4a", 0.8405, 0.8405, 0.8405], ["Si", "4a", 0.4117, 0.4117, 0.4117]], "relaxed_in": "r²SCAN", "starting_structure": "a calculated one from the Materials Project"}, "values": {"sites": {"Sr": {"Vzz_1e21_V_per_m2": -1.5, "asymmetry": 0.0, "Vzz_axis": "along ⟨111⟩ (along its bonds to Pd and Si)", "isotope": "87Sr", "quadrupole_coupling_size_MHz": 11.1, "highest_NQR_line_MHz": 1.85}, "Pd": {"Vzz_1e21_V_per_m2": null}, "Si": {"Vzz_1e21_V_per_m2": 3.11, "asymmetry": 0.0}}}, "ground_state": {"method": "r²SCAN", "program": "dft", "energy_above_hull_meV_per_atom": 0, "magnetic_order": "none"}, "notes_on_the_results": {"notes": ["In 10²¹ V/m², Vzz comes out as +9.8 (asymmetry 0.00) at Pd. That isn't given as a value, since it's what is left of large parts that cancel, on which our codes have disagreed.", "At Si, a coarser mesh of k-points may change the gradient by up to a quarter, or by 0.04 × 10²¹ V/m² where it is small.", "The remaining notes are on the crystal's structure and ground state.", "Learned potentials relaxed some other structures of this formula and put them higher, and DFT didn't calculate them, so one may still be lower."]}, "run_times": {"this_property": ["r²SCAN single point with electric field gradients, 2 runs (12 atoms): 10 s (432 k-points) and 17 s (686 k-points) on 4 vCPUs (AMD EPYC)."]}}